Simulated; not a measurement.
{"formula": "La2SiO4(CN2)", "space_group": "P2_1/c", "property": "refractive index and optical absorption", "method": {"name": "r²SCAN by independent particles, moved to HSE06's gap, without excitons, local fields, phonons or spin–orbit coupling", "program": "dft", "known_error": "In our tests on 54 crystals with direct gaps over 1.2 eV, it missed the refractive index measured below the gap by 3% on average, while Abbe numbers were about a quarter too high, and absorption near the edge was often only half the measured."}, "notes": ["Local fields, which are strong in a molecule or a molecular ion, would lower the index most along its bonds, and can halve the birefringence, though they hardly changed a carbonate's. r²SCAN misplaces the f levels of La, so the transitions from or to them are unreliable.", "Coordinates of k are in the reciprocal axes of the conventional cell.", "The remaining notes are on the crystal's structure and ground state.", "The gap in r²SCAN is typically 20 to 30% too narrow, by our tests."], "values": {"refractive_index_at_long_wavelengths": 1.92, "electronic_permittivity": 3.67, "refractive_index_at_589_nm": 1.95, "refractive_index_at_589_nm_by_polarisation": {"at 48° from c": 1.86, "along b": 1.94, "at 32° from a": 2.04}, "birefringence_at_long_wavelengths": 0.165, "birefringence_at_589_nm": 0.18, "abbe_number": 42, "onset_of_direct_absorption_at_1_per_μm_eV": 5.7, "onset_above_band_gap_eV": 0.18, "onset_of_direct_absorption_at_10_per_μm_eV": 5.82, "direct_absorption_at_589_nm_per_μm": 0, "efficiency_of_an_ideal_solar_cell_0.5_μm_thick_by_direct_absorption_percent": 0.0}, "structure": {"cell": {"a": 6.521, "b": 12.83, "c": 6.663, "beta": 105.29}, "sites": [["La", "4e", 0.0296, 0.1455, 0.3288], ["La", "4e", 0.4128, 0.5987, 0.7188], ["Si", "4e", 0.0919, 0.0994, 0.811], ["C", "4e", 0.4736, 0.6524, 0.2337], ["O", "4e", 0.0246, 0.6656, 0.5425], ["O", "4e", 0.1062, 0.5517, 0.8704], ["O", "4e", 0.222, 0.18, 0.7022], ["O", "4e", 0.2536, 0.007, 0.9122], ["N", "4e", 0.3708, 0.7048, 0.3266], ["N", "4e", 0.4261, 0.0982, 0.3593]], "relaxed_in": "r²SCAN", "starting_structure": "a calculated one from the Materials Project"}, "ground_state": {"method": "r²SCAN", "program": "dft", "energy_above_hull_meV_per_atom": 0, "magnetic_order": "none"}, "notes_on_the_results": {"notes": ["Every transition is moved up by 1.32 eV, which makes the least direct gap 5.63 eV, as in HSE06. The band gap in HSE06 is 5.52 eV, and without phonons nothing is absorbed between the two.", "The transition across r²SCAN's least direct gap, at the zone-boundary point k = (0.5, 0, 0), is forbidden or nearly so: its Kane energy 2|p|²/m is under 0.01 eV. The first transition at that point whose mean Kane energy is 1 eV or more lies 1.41 eV higher.", "Some polarisation reaches 1 per μm at 5.67 eV, and at 5.80 eV all of them do, a spread of 0.13 eV. The first polarisation lies along b and the last at 48° from c, 90° apart.", "Up to 13 eV, the mean ε₂, smoothed, has peaks of 2.3 at 6.4 eV, 3.8 at 7.8 eV and 5.0 at 10.0 eV.", "The onsets share the error of HSE06's gap. In our tests on crystals other than halides to which it gave 4 to 6 eV, HSE06 missed 14 measured band gaps by 0.4 eV on average, nearly always too narrow, and 28 edges of absorption by as much, either way."]}, "run_times": {"this_property": ["HSE06 single point with band energies (40 atoms, 12 k-points, bands at 3 k-points): 40 s on 16 vCPUs (Intel Xeon).", "r²SCAN single point with independent-particle optics, 2 runs (40 atoms, 40 k-points): 26 s (1 k-point for the optics, 164 empty bands) and 17 min (213 empty bands) on 16 vCPUs (AMD EPYC).", "Together these used 4.8 vCPU-hours."]}}